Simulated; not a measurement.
{"formula": "C14H16N2S4", "space_group": "C2/c", "property": "relaxed structure and formation energy", "method": {"name": "r²SCAN+rVV10", "program": "dft", "known_error": "On molecular and organic crystals with hydrogen in our tests, none with a Hubbard U, it put 14 formation energies 0.1 eV per atom below their measured enthalpies, and made volumes 5% too small, on average. Its competing phases and elements may have used any of our builds. Put on one zero, their energies agreed within 0.13 meV per atom in nine of ten, but about one magnetic run in fifty ended in another state."}, "notes": ["The hull is built from a list of measured and predicted phases of these elements, in the same method. Most of those were relaxed by a learned potential and then loosely by DFT, which in a few left the potential's cell as it was.", "The formation energy leaves out zero-point energy, which matters with so much hydrogen.", "The cohesive energy is relative to free atoms, and not to free molecules.", "An organic compound can lie far above the hull and still keep, since its bonds change only over high barriers.", "The groups are judged by their atoms' distances, and leave out bonds to metals.", "A label such as C1 counts that element's sites, in the structure's order.", "The formation energy is relative to graphite, H₂ molecules, N₂ molecules and orthorhombic S₈.", "Our list of phases has no other structure of this formula, so none was compared.", "In a crystal of molecules, the gap in r²SCAN+rVV10 was typically 35 to 45% narrower than by G₀W₀ in our tests."], "values": {"formation_energy_eV_per_atom": -0.01, "energy_above_hull_meV_per_atom": 184, "cohesive_energy_eV_per_atom": 4.65, "band_gap_eV": 3.47, "gap_is_direct": false, "least_direct_gap_eV": 3.5, "density_g_per_cm3": 1.54, "volume_Å3_per_atom": 10.18, "magnetic_order": "none", "covalent_groups_of_non_metals_per_formula_unit": {"C14H16N2S4": 1}, "dimensions_of_bonding": 0, "is_polar": false, "nearest_neighbours_Å": {"C–H": 1.08, "C–N": 1.28, "C–C": 1.39, "C–S": 1.74}, "neighbours": {"C1, C2 and C3": "1 H at 1.08 Å and 2 C at 1.39 Å (C–C–C 120 to 121°)", "C4": "3 C (2 at 1.39 and 1 at 1.50 Å)", "C5 and C8": "2 H at 1.09 Å (109° apart), 1 C at 1.50 to 1.53 Å and 1 S at 1.82 to 1.83 Å (C–C–S 105 to 114°)", "C6": "2 H at 1.09 and 1.10 Å (107° apart), 1 N at 1.46 Å and 1 C at 1.53 Å (N–C–C 110°)", "C7": "1 N at 1.28 Å and 2 S at 1.74 and 1.78 Å", "H1, H2, H3, H4, H5, H6, H7, H8 and H9": "1 C at 1.08 to 1.10 Å", "N": "2 C at 1.28 and 1.46 Å (111° apart)", "S1 and S2": "2 C at 1.74 to 1.83 Å (88 to 102° apart)"}, "lowest_mixture_of_other_formulas": [{"formula": "C", "share_of_atoms": 0.333}, {"formula": "(NH4)2S5", "space_group": "P2_1/c", "share_of_atoms": 0.312, "formation_energy_eV_per_atom": -0.3, "structure_is_from": "the Materials Project"}, {"formula": "CH4", "space_group": "I-43m", "share_of_atoms": 0.278, "formation_energy_eV_per_atom": -0.258, "structure_is_from": "the Materials Project"}, {"formula": "(NH4)2S", "space_group": "Fm-3m", "share_of_atoms": 0.076, "formation_energy_eV_per_atom": -0.377, "structure_is_from": "OQMD"}], "energy_above_that_mixture_meV_per_atom": 184}, "structure": {"cell": {"a": 23.525, "b": 7.171, "c": 8.716, "beta": 94.15}, "sites": [["C", "4e", 0, 0.0552, 0.25], ["C", "4e", 0, 0.6675, 0.25], ["C", "8f", 0.0384, 0.2354, 0.8486], ["C", "8f", 0.039, 0.041, 0.8487], ["C", "8f", 0.0809, 0.0622, 0.4549], ["C", "8f", 0.1326, 0.4912, 0.6412], ["C", "8f", 0.1551, 0.2432, 0.2713], ["C", "8f", 0.1865, 0.4535, 0.064], ["H", "4e", 0, 0.2063, 0.25], ["H", "4e", 0, 0.5164, 0.25], ["H", "8f", 0.0684, 0.3106, 0.9263], ["H", "8f", 0.0693, 0.2082, 0.4651], ["H", "8f", 0.0843, -0.0009, 0.5691], ["H", "8f", 0.0986, 0.4542, 0.5548], ["H", "8f", 0.1404, 0.3681, 0.7147], ["H", "8f", 0.177, 0.3841, 0.9537], ["H", "8f", 0.2148, 0.4291, 0.5466], ["N", "8f", 0.114, 0.6453, 0.7355], ["S", "8f", 0.1538, 0.0537, 0.396], ["S", "8f", 0.222, 0.2859, 0.1953]], "relaxed_in": "r²SCAN+rVV10", "before_relaxation": {"source": "a measured one from the Crystallography Open Database", "space_group": "C2/c", "cell": {"a": 24.47, "b": 7.195, "c": 9.097, "beta": 91.61}, "sites": [["C", "4e", 0, 0.0582, 0.25], ["C", "4e", 0, 0.6768, 0.25], ["C", "8f", 0.0369, 0.2285, 0.8386], ["C", "8f", 0.0378, 0.0362, 0.8387], ["C", "8f", 0.0784, 0.0664, 0.4347], ["C", "8f", 0.1338, 0.4904, 0.6317], ["C", "8f", 0.1519, 0.2437, 0.2548], ["C", "8f", 0.1883, 0.4628, 0.0685], ["H", "4e", 0, 0.1874, 0.25], ["H", "4e", 0, 0.5476, 0.25], ["H", "8f", 0.0614, 0.294, 0.8989], ["H", "8f", 0.0677, 0.1961, 0.4389], ["H", "8f", 0.0772, 0.0167, 0.5337], ["H", "8f", 0.1074, 0.4684, 0.5523], ["H", "8f", 0.1372, 0.3773, 0.6893], ["H", "8f", 0.1837, 0.4223, 0.9672], ["H", "8f", 0.2121, 0.4294, 0.5713], ["N", "8f", 0.1144, 0.6421, 0.7254], ["S", "8f", 0.1483, 0.0521, 0.3723], ["S", "8f", 0.2168, 0.2803, 0.1794]]}}, "measured": ["Measured at 294 K: a = 24.470 Å, b = 7.195 Å, c = 9.097 Å and β = 91.61° (Acta Crystallographica E, 2007; COD 2213092). The relaxed volume is 8.4% smaller. In the measured cell, the relaxed fractional coordinates put every atom but H within 0.26 Å of its measured place, and every H within 0.39 Å. A measured place of H is often rough, above all where it was found with X-rays, which hardly see H and put it too near the atom that it is bonded to."], "notes_on_the_results": {"notes": ["DFT reaches this structure both by itself and after a learned potential has taken the relaxation's first steps. No distortion of lower symmetry was looked for, except any that an order of spins or orbitals brings, so the crystal may be unstable against one.", "Its volume ends 8% smaller than in the measured structure from which it began. The calculation leaves out thermal and zero-point expansion.", "The strongest bonds, judged by their lengths, form separate C₁₄H₁₆N₂S₄ groups, and the shortest contact between those is H–H at 2.03 Å. Between atoms other than H it is C–C at 3.37 Å.", "No moments survive from a start with parallel spins.", "The band gap is indirect, from Γ to a point near k = (0.83, 0, 0.28). The least direct gap lies at a point near k = (0.82, 0, 0.22). Here k is in the reciprocal axes of the conventional cell."]}, "run_times": {"relaxation_and_ground_state": ["The learned potential PET-MAD, first guess at the structure, which DFT may not use (72 atoms): 29 s on 4 vCPUs (Intel Xeon).", "r²SCAN+rVV10 single point, 2 runs (72 atoms, 15 k-points, spin-polarised): 9 to 16 s each on 16 vCPUs (AMD EPYC).", "r²SCAN+rVV10 relaxation, 4 runs (72 atoms): from 7 s (15 k-points, 2 steps) to 44 s (64 k-points, 2 steps) on 16 vCPUs, summing to 1.8 min.", "r²SCAN+rVV10 single point with band energies, 2 runs (72 atoms, 15 k-points): 21 s (bands at 42 k-points) and 25 s (bands at 22 k-points) on 16 vCPUs.", "Together these used 49 vCPU-minutes."]}}